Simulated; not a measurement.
{"formula": "PbO", "space_group": "Pbcm", "property": "surface energy and band edges", "of": {"face": "(2 0 1)", "termination": "Pb, with half a plane of O at 0.49 Å and Pb at 1.25 Å beneath it as cut"}, "method": {"name": "r²SCAN+rVV10 on a slab, with HSE06 for the band edges that are marked so", "program": "dft", "known_error": "In our tests on ten faces, ionisation energies were on average 0.4 eV off in HSE06 and 0.8 in r²SCAN, and up to 1.1 and 1.7 too low (MgO), and seven faces' affinities 0.3 and 0.4 eV off on average, and up to 0.9 and 1.2; the surface energy is untested."}, "notes": ["Layers, chains or molecules can stay where the learned potential left them, with forces under the limit, so the outer atoms' moves are unsure.", "The cut isn't flat, but goes round some atoms.", "The cut breaks 6.5 Pb–O (2.46 Å) bonds per nm², for the two new faces together.", "The slab is bare and stoichiometric. A learned potential (PET-OMat) chose its cut and starting positions, from which r²SCAN+rVV10 relaxed it, with its middle held. A reconstruction may have been missed.", "The remaining notes are on the crystal's structure and ground state.", "The crystal's relaxation began in space group Pca2_1 with 8 atoms in the primitive cell, and ended within 0.03 Å of the higher symmetry of space group Pbcm.", "The gap in r²SCAN+rVV10 is typically 20 to 30% too narrow, by our tests.", "With spin–orbit coupling a gap in r²SCAN+rVV10 is usually too narrow, so it needn't be nearer the real one than the gap without."], "values": {"surface_energy_J_per_m2": 0.4, "ionisation_energy_eV": 5.2, "electron_affinity_eV": 2.77, "ionisation_energy_hse06_eV": 5.51, "electron_affinity_hse06_eV": 2.55, "gap_at_face_eV": 2.43, "tensile_surface_stress_averaged_over_directions_N_per_m": 0.1, "outer_atoms_move_out_from_slab_middle_A": {"Pb": -0.12}}, "structure": {"cell": {"a": 5.93, "b": 5.508, "c": 4.706}, "sites": [["Pb", "4d", 0.2298, 0.0109, 0.25], ["O", "4d", 0.1329, 0.407, 0.25]], "relaxed_in": "r²SCAN+rVV10", "starting_structure": "a calculated one from the Materials Project", "slab": {"atoms": 56, "thickness_A": 17.6, "surface_cell": {"a": 5.51, "b": 11.12, "gamma": 90.0}}}, "ground_state": {"method": "r²SCAN+rVV10", "program": "dft", "energy_above_hull_meV_per_atom": 0, "magnetic_order": "none"}, "notes_on_the_results": {"notes": ["The values leave out spin–orbit coupling, which takes the crystal's gap from 2.43 to 2.31 eV, and can move both band edges."]}, "run_times": {"this_property": ["The learned potential PET-OMat, first guess at the structure, which DFT may not use (8 atoms): 15 s on 4 vCPUs (AMD EPYC).", "The learned potential PET-OMat, screening and relaxations of candidate slabs, 2 runs (at most 128 atoms): 2.1 min (13 faces) and 2.1 min (1 face) on 16 vCPUs.", "r²SCAN+rVV10 relaxation in a fixed cell, 4 runs (cell with vacuum): from 13 s (24 atoms, 12 k-points, 4 steps) to 38 s (56 atoms, 6 k-points, 4 steps) on 16 vCPUs (AMD EPYC), summing to 96 s.", "r²SCAN+rVV10 single point, 4 runs: from 5 s (8 atoms, 100 k-points) to 36 s (24 atoms, 20 k-points, cell with vacuum) on 4 vCPUs (AMD EPYC), summing to 78 s.", "r²SCAN+rVV10 single point, 4 runs (cell with vacuum): from 15 s (40 atoms, 6 k-points) to 37 s (56 atoms, 8 k-points) on 16 vCPUs, summing to 1.8 min.", "r²SCAN+rVV10 single point with band energies, 2 runs (cell with vacuum): 46 s (32 atoms, 20 k-points, bands at 28 k-points) and 1.8 min (56 atoms, 8 k-points, bands at 22 k-points) on 16 vCPUs.", "r²SCAN+rVV10 single point with band energies, 2 runs (8 atoms, bands at 1 k-point): 8 s (54 k-points) and 9 s (64 k-points) on 4 vCPUs (AMD EPYC).", "HSE06 single point with band energies (8 atoms, 64 k-points, bands at 5 k-points): 15 s on 16 vCPUs (AMD EPYC).", "HSE06 single point, 2 runs (cell with vacuum): 1.8 min (24 atoms, 9 k-points) and 17 min (40 atoms, 6 k-points) on 16 vCPUs (AMD EPYC).", "Together these used 7.9 vCPU-hours.", "These runs were for 2 cuts of its faces together."]}}